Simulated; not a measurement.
{"material": "amorphous SiO₂/largely crystalline HfO₂ with an oxide layer of 50% Sc and 50% W", "family": "dipole layers between amorphous silica and largely crystalline hafnia", "design": {"dopant": "W", "codopant": "Sc", "share": 50}, "added_cations_1e14_per_cm2": {"Sc": 3.63, "W": 3.63}, "method": "Learned potentials made this structure. NEP89 quenched the two films, and PET-MAD relaxed them, and then, with every mass set to 25 u, melted the middle of the stack at 5000 K, held it at 3200 K for 4.5 ps, cooled it to 1400 K in 9 ps and then to 100 K, and relaxed it. r²SCAN at 500 eV (PAW, Γ point, dipole correction) then relaxed it for up to 12 steps, towards 0.12 eV/Å. Atoms tagged 0 stayed where the potentials put them, and those tagged 2 moved as one body. The undoped stacks' and crystalline oxides' values were calculated beforehand in the DFT code, with the same PAW files. A threshold shift is the vacuum step of a blank, which is the same stack with a layer of HfO₂, less this stack's.", "check_against_measurements": "This method missed its check: for six elements, differences between mean shifts were 0.32 V off, where 0.25 was allowed and predicting no change gives 0.44. That supports a large change's direction, and not its size. The other quantities are unchecked. Measured with Sc alone, in other stacks: −0.05 V for a whole film of its oxide, with fixed charge taken out (Adachi et al., ECS Transactions 11(4), 157, 2007). No measured shift was compared for W.", "limits": "There is no silicon channel, gate metal or fixed charge, and the layer was put at the interface by hand. The potentials have no explicit long-range electrostatics. PET-MAD's energies favour large dipoles more than r²SCAN's do, so it probably exaggerates differences between layers. The slab's free faces can set its gap. The melt's height is fixed by an assumed volume for each oxide, which the added thickness mostly repeats.", "note": "This is one small glass. Its step scatters from glass to glass by 0.6 to 1.2 V, depending on the layer, so only the mean of many is a prediction. A state's shares are as the DFT code divides it among the atoms, and another division would give other shares.", "zero_of_the_shifts": "The blank only adds HfO₂ to HfO₂, which should shift nothing, yet its vacuum step lies 0.26 ± 0.05 V from that of the stack with no layer, for an unknown cause. So the zero of these shifts is unsure by about that much, and those from the blank were mostly more negative than the measured ones. This layer's mean shift is negative from the blank and positive from the stack with no layer, so the calculation doesn't show which way it moves a threshold.", "threshold_shift_of_all_cells_V": {"mean": -0.121, "standard_error": 0.074, "cells": 128, "mean_from_the_stack_with_no_layer": 0.144}, "r2SCAN": {"vacuum_step_hafnia_less_silica_eV": -1.804, "slab_gap_eV": 3.926, "highest_filled_state_shares": {"O": 0.95, "Si": 0.0, "Hf": 0.05, "Sc": 0.0, "W": 0.0}, "lowest_empty_state_shares": {"O": 0.38, "Si": 0.0, "Hf": 0.06, "Sc": 0.14, "W": 0.41}, "threshold_shift_V": 0.514, "largest_force_left_eV_per_angstrom": 0.617, "dopants": {"Sc": {"effective_coordination_number": 4.56, "oxygen_bond_angstrom": 2.036, "share_of_its_oxygens_on_Si": 0.17, "share_of_its_oxygens_on_Hf": 0.39}, "W": {"effective_coordination_number": 4.26, "oxygen_bond_angstrom": 1.813, "share_of_its_oxygens_on_Si": 0.06, "share_of_its_oxygens_on_Hf": 0.5}}, "Si_O_Si_bridges": 46, "oxygens_on_one_Si": 4, "O_O_bonds": 0}, "structure_from_the_learned_potentials": {"cell_angstrom": [10.5, 10.5, 30.0], "elements": "O O O Si O Si Si Si Si O O O Si O O Si O O Si O Si O O Si O Si O Si O Si O O O O O Si O O Si O Si O O O O O O Si O O O O O O O Si O Si Si Si Si O Si O O O O O Si O O O O Hf O Hf Hf O O O O O O O O O Hf Hf O O O Hf O Hf O O O O Hf O Hf O O O Hf O Hf Hf O O O O Hf Hf Hf O Hf Hf O Hf O O O Hf Hf Hf O O O Hf O Hf O O O O O O O O Hf O O O O Sc O O Sc O O Sc O Sc O O W O W O W O W O O O O O O O", "tags": "10100111100101111100001100001000111111010101001000010001111010110101010022122122122221112121112222212211211121221221111211112212122111212111122211111111111111111111111111", "positions_angstrom": [[2.974, 5.317, 10.195], [8.64, 5.703, 7.672], [2.289, 9.791, 9.261], [5.654, 4.928, 6.862], [6.681, 10.021, 8.972], [5.911, 0.911, 9.233], [0.696, 4.182, 11.973], [2.685, 6.303, 11.463], [1.662, 4.836, 9.343], [6.353, 4.644, 8.309], [8.553, 8.902, 7.554], [1.171, 2.694, 12.408], [1.719, 0.686, 8.653], [7.587, 10.31, 11.75], [9.388, 10.454, 14.501], [10.179, 9.627, 13.299], [4.575, 0.696, 10.115], [0.112, 0.205, 12.147], [2.967, 1.622, 6.084], [2.766, 3.223, 5.773], [8.082, 9.222, 9.051], [2.188, 3.916, 8.142], [8.17, 8.113, 10.201], [1.24, 1.264, 11.606], [8.873, 7.211, 5.525], [7.969, 4.474, 8.519], [9.904, 9.843, 5.513], [2.728, 4.519, 6.727], [9.671, 4.491, 12.386], [0.227, 0.651, 6.054], [0.451, 7.987, 6.895], [4.494, 1.259, 5.591], [8.994, 2.206, 11.412], [9.007, 0.007, 9.645], [8.349, 4.465, 10.064], [2.891, 8.327, 9.505], [1.234, 1.488, 9.982], [6.473, 7.851, 12.015], [8.563, 2.838, 6.131], [2.65, 0.617, 11.969], [8.208, 5.837, 6.101], [6.975, 1.769, 10.092], [2.876, 1.287, 7.678], [7.096, 3.927, 12.344], [8.455, 3.114, 7.745], [5.592, 3.574, 5.997], [1.696, 5.419, 12.436], [9.53, 8.482, 6.341], [0.432, 0.506, 7.67], [6.58, 5.996, 6.054], [1.726, 0.815, 5.392], [2.041, 7.636, 10.75], [4.114, 5.325, 6.988], [0.811, 6.047, 8.681], [7.326, 1.817, 5.716], [7.842, 8.682, 11.723], [4.556, 9.508, 12.238], [4.228, 0.509, 11.721], [4.913, 8.082, 11.608], [1.43, 6.865, 7.429], [8.233, 0.946, 10.735], [1.761, 5.754, 6.278], [8.454, 3.781, 11.541], [0.672, 4.119, 10.353], [8.563, 4.352, 5.446], [4.037, 6.822, 12.212], [5.712, 1.647, 7.83], [4.451, 8.188, 10.02], [5.797, 2.002, 6.259], [9.118, 8.511, 12.707], [2.737, 7.598, 8.059], [9.898, 2.016, 5.75], [8.257, 3.066, 22.795], [9.731, 10.065, 24.179], [1.624, 8.293, 20.944], [9.733, 3.065, 24.179], [1.894, 8.315, 23.076], [6.862, 8.298, 20.936], [0.527, 4.813, 24.547], [3.007, 6.565, 22.792], [3.676, 6.569, 18.988], [5.728, 6.567, 22.598], [8.586, 1.316, 24.608], [3.335, 4.815, 24.606], [8.255, 6.568, 22.795], [1.464, 10.165, 19.045], [5.467, 3.032, 20.475], [2.743, 8.336, 19.162], [0.526, 8.316, 24.55], [2.29, 8.834, 17.039], [5.727, 10.065, 22.598], [5.531, 10.014, 20.478], [3.653, 9.592, 15.043], [0.186, 6.596, 20.546], [0.48, 3.064, 22.591], [5.775, 1.315, 24.555], [3.009, 3.065, 22.791], [8.586, 8.317, 24.608], [4.481, 3.064, 24.182], [4.339, 1.172, 20.66], [7.144, 1.316, 23.083], [3.334, 1.316, 24.605], [9.532, 1.373, 20.676], [9.535, 8.373, 20.748], [7.146, 4.816, 23.081], [9.378, 10.112, 18.9], [5.382, 6.571, 20.427], [0.139, 10.126, 20.574], [0.478, 10.064, 22.592], [6.849, 4.81, 20.913], [0.478, 6.566, 22.593], [8.587, 4.818, 24.607], [8.13, 8.329, 19.24], [7.142, 8.317, 23.085], [1.896, 4.814, 23.076], [1.608, 1.341, 20.96], [2.899, 4.665, 19.087], [2.853, 1.306, 19.273], [0.622, 6.812, 15.793], [4.478, 10.065, 24.182], [9.21, 6.509, 19.152], [7.968, 1.175, 17.064], [1.594, 4.891, 20.757], [8.067, 4.775, 19.24], [1.895, 1.316, 23.075], [9.731, 6.566, 24.179], [3.768, 4.711, 17.134], [5.775, 4.815, 24.552], [9.533, 4.728, 20.716], [4.478, 6.564, 24.182], [5.73, 3.064, 22.597], [8.062, 1.325, 19.159], [9.388, 8.155, 17.304], [9.507, 3.048, 15.487], [3.333, 8.315, 24.604], [4.326, 8.38, 20.575], [0.526, 1.316, 24.547], [6.862, 1.301, 20.898], [7.38, 1.772, 14.479], [4.349, 4.794, 20.614], [0.181, 3.067, 20.459], [3.006, 10.066, 22.792], [8.255, 10.066, 22.795], [5.774, 8.315, 24.557], [4.016, 2.961, 19.006], [0.28, 9.751, 17.376], [1.72, 3.72, 15.514], [5.001, 1.606, 12.548], [0.354, 3.109, 17.061], [3.149, 6.291, 14.886], [1.508, 2.846, 18.888], [2.24, 8.088, 15.101], [6.753, 6.582, 18.948], [6.012, 2.854, 13.51], [0.936, 8.927, 13.973], [6.877, 10.008, 18.985], [3.886, 10.383, 16.643], [6.846, 3.068, 18.987], [10.288, 6.431, 17.296], [0.049, 1.051, 16.665], [3.254, 4.61, 15.46], [8.968, 5.239, 17.066], [8.792, 1.426, 15.511], [4.535, 3.793, 14.548], [0.996, 5.042, 17.879], [9.386, 3.059, 18.736], [4.056, 9.99, 18.608], [5.439, 0.56, 16.458], [0.972, 7.319, 18.749], [2.806, 1.257, 17.033]]}, "structure_after_r2SCAN": {"cell_angstrom": [10.5, 10.5, 30.0], "elements": "O O O Si O Si Si Si Si O O O Si O O Si O O Si O Si O O Si O Si O Si O Si O O O O O Si O O Si O Si O O O O O O Si O O O O O O O Si O Si Si Si Si O Si O O O O O Si O O O O Hf O Hf Hf O O O O O O O O O Hf Hf O O O Hf O Hf O O O O Hf O Hf O O O Hf O Hf Hf O O O O Hf Hf Hf O Hf Hf O Hf O O O Hf Hf Hf O O O Hf O Hf O O O O O O O O Hf O O O O Sc O O Sc O O Sc O Sc O O W O W O W O W O O O O O O O", "tags": "10100111100101111100001100001000111111010101001000010001111010110101010022122122122221112121112222212211211121221221111211112212122111212111122211111111111111111111111111", "positions_angstrom": [[2.982, 5.322, 10.186], [8.64, 5.703, 7.672], [2.299, 9.796, 9.26], [5.654, 4.928, 6.862], [6.681, 10.021, 8.972], [5.918, 0.918, 9.232], [0.706, 4.199, 11.975], [2.701, 6.308, 11.45], [1.666, 4.838, 9.338], [6.353, 4.644, 8.309], [8.553, 8.902, 7.554], [1.189, 2.719, 12.421], [1.719, 0.686, 8.653], [7.586, 10.349, 11.735], [9.378, 10.622, 14.524], [10.156, 9.714, 13.375], [4.607, 0.706, 10.153], [0.165, 0.223, 12.202], [2.967, 1.622, 6.084], [2.766, 3.223, 5.773], [8.082, 9.222, 9.051], [2.188, 3.916, 8.142], [8.206, 8.143, 10.231], [1.275, 1.284, 11.626], [8.873, 7.211, 5.525], [7.969, 4.474, 8.519], [9.904, 9.843, 5.513], [2.728, 4.519, 6.727], [9.681, 4.499, 12.389], [0.227, 0.651, 6.054], [0.451, 7.987, 6.895], [4.494, 1.259, 5.591], [9.009, 2.215, 11.402], [9.012, 0.016, 9.634], [8.362, 4.475, 10.061], [2.905, 8.335, 9.496], [1.244, 1.479, 9.998], [6.486, 7.89, 12.022], [8.563, 2.838, 6.131], [2.699, 0.682, 11.999], [8.208, 5.837, 6.101], [6.991, 1.791, 10.063], [2.876, 1.287, 7.678], [7.117, 3.915, 12.342], [8.455, 3.114, 7.745], [5.592, 3.574, 5.997], [1.71, 5.436, 12.431], [9.53, 8.482, 6.341], [0.432, 0.506, 7.67], [6.58, 5.996, 6.054], [1.726, 0.815, 5.392], [2.061, 7.646, 10.748], [4.114, 5.325, 6.988], [0.811, 6.047, 8.681], [7.326, 1.817, 5.716], [7.854, 8.728, 11.741], [4.532, 9.494, 12.255], [4.27, 0.518, 11.755], [4.928, 8.091, 11.594], [1.43, 6.865, 7.429], [8.241, 0.968, 10.708], [1.761, 5.754, 6.278], [8.474, 3.788, 11.53], [0.687, 4.122, 10.359], [8.563, 4.352, 5.446], [4.056, 6.825, 12.193], [5.712, 1.647, 7.83], [4.468, 8.202, 10.01], [5.797, 2.002, 6.259], [9.098, 8.598, 12.775], [2.737, 7.598, 8.059], [9.898, 2.016, 5.75], [8.477, 3.143, 22.929], [9.951, 10.142, 24.313], [1.847, 8.39, 21.081], [9.952, 3.142, 24.314], [2.113, 8.392, 23.21], [7.076, 8.359, 21.078], [0.746, 4.89, 24.681], [3.226, 6.642, 22.926], [3.921, 6.633, 19.151], [5.947, 6.644, 22.732], [8.805, 1.394, 24.742], [3.554, 4.892, 24.74], [8.475, 6.646, 22.93], [1.674, 10.219, 19.078], [5.685, 3.115, 20.622], [3.019, 8.406, 19.341], [0.746, 8.393, 24.684], [2.832, 8.719, 17.131], [5.946, 10.143, 22.732], [5.71, 10.088, 20.613], [3.431, 9.902, 14.994], [0.427, 6.683, 20.674], [0.7, 3.142, 22.726], [5.994, 1.392, 24.689], [3.228, 3.143, 22.925], [8.806, 8.395, 24.742], [4.7, 3.141, 24.316], [4.574, 1.289, 20.814], [7.364, 1.394, 23.217], [3.553, 1.393, 24.739], [9.769, 1.45, 20.817], [9.767, 8.46, 20.872], [7.365, 4.894, 23.216], [9.589, 10.208, 19.047], [5.612, 6.632, 20.581], [0.397, 10.209, 20.688], [0.697, 10.141, 22.727], [7.072, 4.895, 21.057], [0.698, 6.643, 22.727], [8.807, 4.895, 24.741], [8.331, 8.399, 19.386], [7.362, 8.394, 23.219], [2.116, 4.891, 23.21], [1.851, 1.386, 21.062], [3.13, 4.743, 19.213], [3.14, 1.364, 19.35], [0.834, 6.95, 15.983], [4.697, 10.142, 24.317], [9.441, 6.582, 19.311], [8.083, 1.222, 17.227], [1.824, 4.961, 20.884], [8.295, 4.847, 19.385], [2.114, 1.393, 23.21], [9.951, 6.643, 24.313], [3.866, 4.836, 17.213], [5.995, 4.892, 24.686], [9.766, 4.784, 20.841], [4.698, 6.641, 24.316], [5.95, 3.142, 22.732], [8.272, 1.402, 19.326], [9.538, 8.229, 17.475], [9.597, 3.095, 15.647], [3.553, 8.392, 24.738], [4.546, 8.416, 20.792], [0.746, 1.394, 24.681], [7.087, 1.387, 21.049], [7.357, 1.984, 14.711], [4.562, 4.865, 20.772], [0.429, 3.132, 20.565], [3.225, 10.143, 22.926], [8.474, 10.144, 22.929], [5.994, 8.392, 24.691], [4.253, 3.067, 19.14], [0.367, 9.841, 17.525], [1.787, 3.841, 15.637], [5.094, 1.556, 12.616], [0.495, 3.145, 17.192], [3.235, 6.372, 14.893], [1.737, 2.887, 18.958], [2.306, 8.163, 15.076], [6.989, 6.646, 19.098], [6.015, 2.904, 13.532], [0.848, 8.984, 14.139], [7.103, 10.091, 19.172], [4.008, 10.216, 16.677], [7.071, 3.147, 19.14], [10.484, 6.515, 17.47], [0.185, 1.116, 16.784], [3.328, 4.711, 15.542], [9.158, 5.337, 17.217], [8.801, 1.518, 15.632], [4.563, 3.834, 14.622], [1.153, 5.143, 18.09], [9.612, 3.119, 18.861], [4.24, 10.066, 18.895], [5.717, -0.334, 16.534], [1.185, 7.468, 18.867], [3.328, 1.318, 17.172]]}, "run_times": ["melt and quench of 2 cells with the learned potential PET-MAD, 64 runs (170 atoms): 4,254 to 5,451 s each on 4 vCPUs (AMD EPYC).", "r²SCAN relaxation, 128 runs (170 atoms): 150 to 1,060 s each on 16 vCPUs (AMD EPYC, Intel Xeon).", "HSE06 single point, 4 runs (170 atoms): 448 to 1,343 s each on 16 vCPUs (AMD EPYC, Intel Xeon)."]}